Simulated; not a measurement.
{"formula": "TaWTe4", "space_group": "Pmn2_1", "property": "optical response and colour of a metal", "method": {"name": "r²SCAN+rVV10", "program": "dft", "known_error": "In our tests on 21 metals, its reflectance near 633 nm missed the measured one by 4 percentage points in the median, but by 19 to 28 in copper, TiN and AuAl₂, and in an earlier test by 38 in VN."}, "notes": ["The spectrum is that of independent particles, without local fields or spin–orbit coupling. The free electrons' damping isn't calculated, but taken as 0.1 eV. The transitions between bands are smeared by 0.1 eV, and their lifetimes, which would smooth peaks and dips, are left out.", "A reflectance is a flat surface's at normal incidence, and the colour is that of its mirror reflection in daylight. They and ε are means over polarisations. The film is free-standing and has that mean ε, and the sunlight is AM1.5G. The sphere is far smaller than the wavelength, and a value for a range is a mean over photon energy. The dip is the lowest clear local minimum from 390 to 750 nm, and its place is only rough.", "Local fields would change ε most for light polarised perpendicular to its layers.", "The lowest plasmon is taken as the first energy at which ε₁ rises through zero with an ε₂ under 2, or under 5 if that zero is sharp. The strongest peak of energy loss can lie far higher. Over 8 eV ε₁ often grazes zero, so the plasmon can be many eV wide, and another zero could have counted. Its energy hasn't been tested against measurement."], "values": {"unscreened_plasma_energy_of_free_electrons_eV": 2.39, "least_unscreened_plasma_energy_over_polarisations_eV": 1.3, "polarisation_of_plasmon_and_onset": "along a", "lowest_plasmon_eV": 19.07, "interband_onset_eV": null, "reflectance_percent": {"450 nm": 37, "550 nm": 34, "633 nm": 37, "650 nm": 37}, "permittivity_at_633_nm": {"ε1": 7.9, "ε2": 10}, "dip_in_reflectance": {"wavelength_nm": 550, "reflectance_percent": 34}, "interband_ε2": {"0.5 eV": 17, "0.75 eV": 19, "1 eV": 19, "1.25 eV": 13, "1.5 eV": 8.8, "2 eV": 9.9, "3 eV": 10, "5 eV": 13}, "colour_CIELAB": {"L*": 66, "a*": 2, "b*": -2, "C*": 3}, "sunlight_absorbed_by_an_opaque_piece_percent": 60, "daylight_through_a_10_nm_film_percent": 42, "width_of_hyperbolic_range_eV": 0.0, "absorption_of_a_small_sphere_in_water_um2_per_um3": {"400 to 700 nm": 9.9, "700 to 1350 nm": 6.0}, "mean_interband_ε2_from_800_to_2500_nm": 16}, "structure": {"cell": {"a": 3.54, "b": 6.484, "c": 13.645}, "sites": [["Ta", "2a", 0, 0.0615, 0], ["W", "2a", 0, 0.5813, 0.4868], ["Te", "2a", 0, 0.193, 0.3905], ["Te", "2a", 0, 0.3256, 0.8417], ["Te", "2a", 0, 0.6623, 0.0961], ["Te", "2a", 0, 0.8358, 0.6471]], "relaxed_in": "r²SCAN+rVV10", "starting_structure": "a calculated one, made by putting other elements into a structure from the Materials Project or the Crystallography Open Database and relaxing it with the learned potential PET-OMat"}, "ground_state": {"method": "r²SCAN+rVV10", "program": "dft", "energy_above_hull_meV_per_atom": 9, "magnetic_order": "none"}, "notes_on_the_results": {"notes": ["The free electrons' plasma energy is 2.39 eV (3.4 along a, 2.0 along b and 1.3 along c). The plasmon is given for light polarised along a, where the crystal conducts best. That polarisation's ε₁ first rises through zero at 0.60 eV, but with an ε₂ of 25 that is too damped to count as a plasmon. The lowest zero that is sharp, or has little loss, is the plasmon at 19.07 eV.", "Up to 8 eV, the mean ε₂ of the transitions between bands has local peaks of 23 at 0.9 eV and 13 at 3.9 eV. For light polarised along a, the ε₂ of the transitions between bands is already over 1 at 0.3 eV, the lowest energy that is looked at, so no onset is given. A clear window, in which it stays under 1 just above the plasmon, is looked for only where the plasmon lies under 5 eV.", "At 633 nm, depending on the polarisation, it reflects 44% along a, 34% along b and 34% along c, a contrast of 10 points.", "Between 0.5 and 5 eV, a small sphere of it in water absorbs with its most prominent peak at 1.35 eV, where its cross-section for each volume is 7.6 μm² per μm³ and ε is −1.2 + 13i for the polarisation that absorbs most. By 5 eV that cross-section has risen further, to 35. The sphere's plasmon needs ε₁ near −3.5 and a small ε₂.", "From 4.87 eV to 5.83 eV, ε₁ is negative for one polarisation and positive for another, and that is the widest of several such stretches. But to count as hyperbolic it has to be larger in size than ε₂ in both, and no such range is 0.05 eV wide. Within that stretch it comes nearest at 5.21 eV, where ε is −1.7 + 13i along a, −2.2 + 13i along b and 2.2 + 14i along c."]}, "run_times": {"this_property": ["r²SCAN+rVV10 single point with independent-particle optics (12 atoms, 216 k-points, 199 bands, k·p interpolation between the k-points): 60 s on 16 vCPUs (AMD EPYC)."]}}